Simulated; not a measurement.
{"formula": "FrNiO2", "space_group": "C2/m", "property": "effective masses", "method": {"name": "r²SCAN+U without spin–orbit coupling or phonons, as the bare bands' conductivity masses, averaged over each edge's carriers at 300 K", "program": "The DFT code and BoltzTraP2 26.3.1"}, "notes": ["A carrier's mass is the harmonic mean over directions.", "The distance to the next band is the least at one k-point, among the states within 0.1 eV of the edge.", "The masses are averaged over magnetic domains.", "The moments are held in their order, which a real crystal may have lost at 300 K. Another order, even of nearly the same energy, can halve or double a heavy mass.", "Values are capped at 50 mₑ. A heavier mass is only rough, and the interpolation's noise can make it far too light.", "These masses can depend strongly on the U, and with the same U two codes differed by a quarter in one of our tests. Real carriers in such a crystal may hop as small polarons, which are left out.", "The remaining notes are on the crystal's structure and ground state.", "Rough estimates, from structures that learned potentials relaxed, put some other structures of this formula higher, and DFT didn't calculate them.", "Nearly all the compounds of Fr from which the hull is built are copies of like elements' compounds, so a missing competing phase is likelier than usual.", "In our tests on oxides, the gap in r²SCAN with a U missed measured ones by 0.5 eV on average, and was about as often too wide as too narrow.", "r²SCAN+U can choose the wrong magnetic order, or give one to a crystal that really has none."], "caution": "Some of these results are doubtful; see the notes after them.", "values": {"electron_mass_mₑ": 13, "electron_masses_by_direction_mₑ": {"at 2° from the normal to the ab plane": 4.7, "at 2° from a": "over 50", "along b": "over 50"}, "electron_density_of_states_mass_mₑ": 14, "effective_density_of_conduction_states_at_300_K_per_cm3": 1.2e+21, "distance_to_the_next_conduction_band_of_its_spin_eV": 0.05, "hole_mass_mₑ": 6.3, "hole_masses_by_direction_mₑ": {"along c": 2.2, "along b": "over 50", "normal to the bc plane": "over 50"}, "hole_density_of_states_mass_mₑ": 12, "effective_density_of_valence_states_at_300_K_per_cm3": 1e+21, "distance_to_the_next_valence_band_of_its_spin_eV": 0.06}, "structure": {"cell": {"a": 12.273, "b": 5.538, "c": 5.412, "beta": 91.43}, "sites": [["Fr", "4i", 0.1812, 0, 0.2443], ["Ni", "4i", 0.4987, 0, 0.25], ["O", "4i", 0.401, 0, 0.0011], ["O", "4i", 0.4013, 0, 0.5062]], "relaxed_in": "r²SCAN+U (U = 2.4 eV on Ni)", "starting_structure": "a guess, made by putting other elements into another crystal's structure, with its cell estimated from like compounds, by learned potentials and a fit to DFT's volumes"}, "ground_state": {"method": "r²SCAN+U", "program": "dft", "energy_above_hull_meV_per_atom": 0, "magnetic_order": "antiferromagnetic", "kind_of_order_is_decided_in_this_method": false}, "notes_on_the_results": {"notes": ["Electrons: 4.72 mₑ at 2° from the normal to the ab plane, 67 at 2° from a and 220 along b, with a harmonic mean of 13.0. Their density-of-states mass, with all bands and valleys, is 13.5 mₑ. At the edge's own wavevector, the next band of its spin lies 0.07 eV higher. Among the states within 0.1 eV of the edge, that vertical distance falls to about 0.05 eV.", "Holes: 2.24 mₑ along c, 72 along b and 78 normal to the bc plane, with a harmonic mean of 6.34. Their density-of-states mass, with all bands and valleys, is 11.9 mₑ. At the edge's own wavevector, the next band of its spin lies 0.23 eV lower. Among the states within 0.1 eV of the edge, that vertical distance falls to about 0.06 eV.", "The magnetic cell is twice as large as the crystal's primitive cell. That folds the bands, so the next band can be the same one, brought from another wavevector.", "The remaining notes are on the crystal's structure and ground state.", "The magnetic order is undecided, since the lowest states are too close to rank with confidence.", "The gap depends on the order: in r²SCAN+U and on the same k-points, another state, with a net moment of 1.0 μB per formula unit, has a gap that is 0.10 eV narrower."], "on_the_method": {"known_error": "We have no test on magnets or on bands as narrow as its electrons' and holes', whose masses depend strongly on the functional and the U, and whose real carriers often hop as small polarons."}}, "run_times": {"this_property": ["r²SCAN+U single point with band energies, 6 runs (16 atoms, 120 k-points, spin-polarised): from 2.0 min (bands at 74 k-points) to 5.7 min (bands at 320 k-points) on 16 vCPUs (Intel Xeon), summing to 22 min.", "BoltzTraP2, band interpolation and Boltzmann transport (16 atoms, 20 bands, 608 irreducible k-points): 10 s on 4 vCPUs (Intel Xeon).", "Together these used 5.8 vCPU-hours."]}}